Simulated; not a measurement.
{"formula": "Li2PbUCl8", "space_group": "P-1", "property": "magnetic ground state among collinear orders", "method": {"name": "r²SCAN+U (U = 1 eV on uranium)", "program": "dft", "known_error": "On oxides and halides of Ce and uranium we have tested it on only two measured magnets, which are too few to give its error."}, "notes": ["The moments are spins alone, and a site's is that within a sphere whose radius is about 0.4 of its atom's shortest bond.", "The values with spin–orbit coupling rest on a further run, with no atom moved and the spins started along c. All the others leave it out. A small change in an actinide's spin doesn't show that the coupling matters little.", "The moments on uranium are the spins alone, without the orbital moment, which opposes the spin and is usually as large or larger. The real moments on uranium, and their order, may be quite different, or they may vanish.", "In our tests on UO₂, CeO₂ and CeF₃, the gap in r²SCAN+U was about 1 to 3 eV too narrow (against the measured gaps in Chen and Kaltsoyannis, J. Phys. Chem. C 126, 11426, 2022; Lukens et al., Chemical Science, 2023; and Itoh et al., Journal of Luminescence, 2009)."], "caution": "Some of these results are doubtful; see the notes after them.", "values": {"magnetic_order": "ferromagnetic", "kind_of_order_is_decided_in_this_method": false, "net_moment_μB_per_formula_unit": 2.0, "magnetisation_T": 0.067, "site_moments_μB": {"U": 1.87}, "with_spin_orbit": {"sizes_of_spin_moments_μB": {"U": 1.76}, "net_spin_moment_μB_per_formula_unit": 1.89}, "without_it_on_the_same_k_points": {"sizes_of_spin_moments_μB": {"U": 1.87}, "net_spin_moment_μB_per_formula_unit": 2.0}, "list_of_orders": [{"order": "spins opposed in all of the U–U pairs at 6.46 Å, all at 6.68 Å and none at 8.59 Å", "energy_meV_per_magnetic_atom": -0.1}, {"order": "spins opposed in none of the U–U pairs at 6.46 Å, all at 6.68 Å and none at 8.59 Å", "energy_meV_per_magnetic_atom": -0.1}, {"order": "spins opposed in all of the U–U pairs at 6.46 Å, none at 6.68 Å and none at 8.59 Å", "energy_meV_per_magnetic_atom": -0.1}, {"order": "spins opposed in none of the U–U pairs at 6.46 Å, none at 6.68 Å and all at 8.59 Å", "energy_meV_per_magnetic_atom": 0.0}, {"order": "parallel spins", "energy_meV_per_magnetic_atom": 0}]}, "structure": {"cell": {"a": 6.455, "b": 6.683, "c": 8.591, "alpha": 107.83, "beta": 90.32, "gamma": 100.57}, "sites": [["Li", "2i", 0.4556, 0.6387, 0.1717], ["Pb", "1a", 0, 0, 0], ["U", "1b", 0, 0, 0.5], ["Cl", "2i", 0.115, 0.7714, 0.6727], ["Cl", "2i", 0.1144, 0.753, 0.2106], ["Cl", "2i", 0.3712, 0.2475, 0.5605], ["Cl", "2i", 0.4063, 0.2667, 0.0528]], "relaxed_in": "r²SCAN+U (U = 1 eV on uranium)", "starting_structure": "a calculated one from the Alexandria database"}, "ground_state": {"method": "r²SCAN+U", "program": "dft", "energy_above_hull_meV_per_atom": 34}, "notes_on_the_results": {"notes": ["By their coarse meshes of k-points, the list's energies can be several meV off.", "The lowest orders that were compared lie within 1 meV per magnetic atom of each other, so in this method the crystal would order only below about 10 K, if at all, unless other pairs of spins couple more strongly.", "The magnetic order is undecided, since the lowest states are too close to rank with confidence. One of them has opposed spins and no net moment, and the values are for another.", "This is the lowest state found from nine collinear starts. The list's distances and energies, per U, are from rougher runs with fewer k-points, on the structure relaxed from parallel spins. With the full k-points, and relaxed only where that promised a gain, the best other state lies within 0.1 meV per U of it. In the rougher runs, an opposed order at 0.0 meV per U has a gap in r²SCAN+U that is 0.09 eV wider than parallel spins'. The list leaves out further states, from 0.0 up.", "The electrons with a U may settle in several states, and this is the lowest that a search found in this cell."]}}